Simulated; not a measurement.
{"material": "amorphous SiO₂/largely crystalline HfO₂ with an oxide layer of 50% Al and 50% Dy, at 3.6×10¹⁴ cations/cm²", "family": "thinner and thicker dipole layers between amorphous silica and largely crystalline hafnia", "design": {"dopant": "Al", "codopant": "Dy", "share": 50, "cations": 4}, "added_cations_1e14_per_cm2": {"Al": 1.81, "Dy": 1.81}, "method": "Learned potentials made this structure. NEP89 quenched the two films, and PET-MAD relaxed them, and then, with every mass set to 25 u, melted the middle of the stack at 5000 K, held it at 3200 K for 4.5 ps, cooled it to 1400 K in 9 ps and then to 100 K, and relaxed it. r²SCAN in our DFT code at 500 eV (PAW, Γ point, dipole correction) then relaxed it for up to 12 steps, towards 0.12 eV/Å. Atoms tagged 0 stayed where the potentials put them, and those tagged 2 moved as one body. The undoped stacks' and crystalline oxides' values were calculated beforehand in our DFT code, with the same PAW files. A threshold shift is the vacuum step of a blank, which is the same stack with a layer of HfO₂, less this stack's. The learned potential is poor for open 4f shells, so it melted Y in place of Dy, and only the DFT relaxation tells the two apart. There Dy is trivalent, with its 4f electrons held in the core, so their levels are left out of the gap. The blank's layer has as many cations as this one. What HSE06 adds to the blank is taken from a blank with eight. No cell was tested for whether bonds still join the silica to the hafnia.", "check_against_measurements": "At this dose the method failed its check. With La, Al and Y, mean shifts from the blank were 0.165 V off, where predicting no shift gives 0.166, though the three came out in the measured order. From the stack with no layer, which wasn't the check's zero, they were 0.05 V off. The measured values were interpolated or scaled from other doses, and the other elements and quantities are unchecked at this one. Measured with Al alone, in other stacks: +40 mV for each 10¹⁴/cm² (Suarez-Segovia et al., IEEE Electron Device Letters), and +0.12 V for 0.56 nm of its oxide (Zheng et al., IEEE Transactions on Electron Devices, 2022). Measured with Dy alone, in other stacks: about −0.25 V from a 1 nm cap, of which an unknown share reached the interface (Van Elshocht et al., Journal of Vacuum Science and Technology B 27, 209, 2009).", "limits": "There is no silicon channel, gate metal or fixed charge, and the layer was put at the interface by hand. The potentials have no explicit long-range electrostatics. PET-MAD's energies favour large dipoles more than r²SCAN's do, so it probably exaggerates differences between layers. The slab's free faces can set its gap. The melt's height is fixed by an assumed volume for each oxide, which the added thickness mostly repeats.", "note": "This is one small glass. Its step scatters from glass to glass by 0.6 to 1.2 V, depending on the layer, so only the mean of many is a prediction. A state's shares are as our DFT code divides it among the atoms, and another division would give other shares.", "caution": "Some of these results are doubtful; see the notes after them.", "zero_of_the_shifts": "The blank only adds HfO₂ to HfO₂, which should shift nothing, yet its vacuum step lies 0.21 ± 0.05 V from that of the stack with no layer, for an unknown cause. So the zero of these shifts is unsure by about that much, and those from the blank were mostly more negative than the measured ones. This layer's mean shift is negative from the blank and positive from the stack with no layer, so the calculation doesn't show which way it moves a threshold.", "threshold_shift_of_all_cells_V": {"mean": -0.112, "standard_error": 0.088, "cells": 124, "mean_from_the_stack_with_no_layer": 0.103}, "r2SCAN": {"vacuum_step_hafnia_less_silica_eV": -0.762, "slab_gap_eV": 4.203, "highest_filled_state_shares": {"O": 0.95, "Si": 0.0, "Hf": 0.04, "Dy": 0.0, "Al": 0.0}, "lowest_empty_state_shares": {"O": 0.52, "Si": 0.02, "Hf": 0.27, "Dy": 0.13, "Al": 0.05}, "threshold_shift_V": 0.471, "largest_force_left_eV_per_angstrom": 0.285, "dopants": {"Al": {"effective_coordination_number": 4.33, "oxygen_bond_angstrom": 1.817, "share_of_its_oxygens_on_Si": 0.33, "share_of_its_oxygens_on_Hf": 0.67}, "Dy": {"effective_coordination_number": 5.74, "oxygen_bond_angstrom": 2.303, "share_of_its_oxygens_on_Si": 0.15, "share_of_its_oxygens_on_Hf": 0.85}}, "Si_O_Si_bridges": 46, "oxygens_on_one_Si": 4, "O_O_bonds": 0}, "structure_from_the_learned_potentials": {"cell_angstrom": [10.5, 10.5, 28.0], "elements": "O O O O Si O O Si O Si O Si O O O O O Si Si O O Si Si Si O Si O O O Si O O O Si Si O O O Si O Si O O Si O Si O O Si O O O O O Si O O O O O O Si O Si Si O O O Si O O Si O O Hf O O O O O Hf O Hf Hf O O O Hf Hf O Hf Hf O O Hf Hf O O O O O O O O O Hf O O Hf Hf O O O O O O O Hf O O O Hf Hf Hf O Hf Hf O O O Hf O O O Hf O O O Hf O Hf O Hf O O O Dy Dy O O Al O O Al", "tags": "1110101011001110101010100111111101010000011100000000000110011100111100011122121222121121222221111111221212212122121121211121112222122112211121221111111111", "positions_angstrom": [[2.731, 5.376, 11.637], [8.034, 8.354, 10.014], [9.362, 0.124, 10.556], [5.884, 2.443, 5.753], [8.365, 3.228, 12.771], [0.564, 1.267, 5.668], [7.993, 4.163, 11.491], [8.22, 1.629, 8.553], [8.694, 5.958, 9.6], [4.005, 5.104, 10.643], [4.979, 0.571, 7.519], [3.121, 4.092, 7.936], [8.58, 0.598, 16.608], [0.841, 9.043, 10.47], [0.977, 7.194, 12.31], [8.508, 2.124, 5.514], [9.48, 9.019, 12.407], [9.2, 8.319, 6.13], [1.611, 8.153, 9.303], [8.0, 7.351, 5.524], [5.646, 1.212, 9.872], [5.835, 0.018, 8.772], [8.439, 9.449, 11.151], [1.862, 1.843, 9.03], [3.276, 1.653, 5.884], [4.493, 7.736, 9.323], [8.57, 2.331, 9.94], [3.27, 4.944, 9.241], [0.009, 4.984, 11.282], [1.269, 6.006, 11.239], [9.655, 2.28, 12.309], [1.245, 6.627, 9.729], [7.012, 6.582, 7.801], [8.923, 5.437, 11.112], [3.934, 6.487, 6.423], [3.134, 8.465, 9.779], [9.583, 1.3, 7.75], [5.411, 6.386, 5.729], [4.66, 1.943, 6.703], [0.157, 7.94, 5.481], [6.974, 6.236, 6.2], [1.4, 9.6, 13.243], [3.151, 1.814, 10.059], [9.76, 1.668, 10.805], [1.915, 0.639, 7.939], [9.534, 1.0, 6.146], [1.792, 3.168, 8.068], [2.84, 7.321, 5.564], [8.152, 7.243, 8.762], [7.395, 0.229, 8.365], [2.162, 9.77, 5.678], [4.149, 7.168, 7.865], [7.429, 4.682, 5.882], [3.195, 5.057, 6.648], [1.643, 8.293, 6.061], [4.936, 1.282, 12.225], [4.882, 6.504, 10.378], [9.048, 9.944, 5.879], [7.467, 2.858, 7.795], [8.573, 6.516, 12.257], [4.762, 3.686, 10.993], [6.385, 0.75, 12.796], [4.41, 3.12, 7.792], [1.981, 0.748, 6.293], [4.589, 2.035, 10.789], [0.681, 1.881, 10.113], [5.551, 8.98, 9.191], [0.311, 0.646, 15.273], [7.337, 3.072, 6.187], [9.196, 7.953, 7.733], [1.437, 8.235, 7.658], [0.634, 8.773, 12.098], [9.305, 6.065, 16.838], [3.879, 8.925, 15.11], [2.183, 0.465, 22.091], [0.431, 6.863, 22.515], [5.675, 3.305, 16.9], [2.187, 9.712, 20.507], [5.713, 0.805, 16.789], [5.684, 9.719, 20.503], [9.182, 0.466, 22.089], [5.684, 7.192, 20.704], [9.058, 9.953, 18.372], [5.683, 0.469, 22.087], [7.47, 5.807, 18.524], [9.147, 3.144, 16.901], [5.683, 1.942, 20.697], [7.347, 2.09, 17.298], [7.434, 8.306, 20.987], [7.434, 4.423, 22.46], [5.683, 5.718, 22.092], [0.435, 3.051, 20.989], [3.935, 4.422, 22.464], [0.259, 0.592, 18.419], [7.471, 7.224, 16.979], [0.433, 2.0, 16.973], [0.441, 8.572, 18.882], [5.783, 6.151, 16.702], [1.789, 8.815, 16.671], [2.137, 3.257, 16.801], [0.433, 4.421, 22.46], [9.184, 7.187, 20.694], [3.963, 0.607, 18.59], [7.436, 6.866, 22.514], [7.453, 8.535, 18.766], [7.434, 3.055, 20.986], [2.183, 7.184, 20.701], [9.32, 8.656, 16.766], [3.932, 8.304, 20.991], [9.223, 4.646, 18.374], [7.434, 9.673, 22.462], [0.432, 9.671, 22.458], [7.452, 3.331, 18.876], [2.184, 1.934, 20.699], [7.368, 0.647, 18.777], [3.887, 8.612, 18.699], [3.931, 6.864, 22.519], [5.654, 4.791, 18.325], [9.185, 1.937, 20.699], [3.856, 0.95, 15.127], [3.885, 3.289, 18.804], [2.192, 4.681, 18.328], [3.933, 3.055, 20.989], [2.24, 10.194, 15.064], [5.959, 8.845, 16.667], [2.151, 9.929, 18.419], [2.183, 5.715, 22.092], [5.683, 4.47, 20.505], [3.933, 1.614, 22.515], [3.935, 9.672, 22.464], [3.919, 2.028, 17.111], [7.432, 1.616, 22.512], [9.181, 9.715, 20.504], [2.013, 6.136, 16.761], [5.692, 9.936, 18.414], [9.184, 4.464, 20.503], [0.433, 1.612, 22.518], [2.206, 0.798, 16.919], [0.421, 7.225, 17.319], [0.441, 3.283, 18.787], [9.183, 5.717, 22.086], [0.45, 5.817, 18.766], [0.434, 8.3, 20.986], [2.186, 4.463, 20.508], [6.461, 10.436, 14.208], [7.127, 10.17, 11.791], [9.004, 9.854, 14.93], [3.917, 7.357, 16.796], [3.916, 5.79, 18.487], [7.932, 7.323, 14.918], [8.351, 6.028, 13.89], [8.537, 4.284, 13.998], [7.239, 2.108, 13.081], [5.191, 10.131, 15.411]]}, "structure_after_r2SCAN": {"cell_angstrom": [10.5, 10.5, 28.0], "elements": "O O O O Si O O Si O Si O Si O O O O O Si Si O O Si Si Si O Si O O O Si O O O Si Si O O O Si O Si O O Si O Si O O Si O O O O O Si O O O O O O Si O Si Si O O O Si O O Si O O Hf O O O O O Hf O Hf Hf O O O Hf Hf O Hf Hf O O Hf Hf O O O O O O O O O Hf O O Hf Hf O O O O O O O Hf O O O Hf Hf Hf O Hf Hf O O O Hf O O O Hf O O O Hf O Hf O Hf O O O Dy Dy O O Al O O Al", "tags": "1110101011001110101010100111111101010000011100000000000110011100111100011122121222121121222221111111221212212122121121211121112222122112211121221111111111", "positions_angstrom": [[2.717, 5.324, 11.621], [7.869, 8.41, 9.886], [9.282, 0.119, 10.624], [5.884, 2.443, 5.753], [8.184, 3.104, 12.693], [0.564, 1.267, 5.668], [7.909, 4.118, 11.443], [8.22, 1.629, 8.553], [8.678, 6.064, 9.765], [4.014, 5.116, 10.648], [4.979, 0.571, 7.519], [3.121, 4.092, 7.936], [7.913, 0.255, 16.206], [0.534, 8.857, 10.207], [0.934, 7.162, 12.162], [8.508, 2.124, 5.514], [9.269, 8.791, 12.244], [9.2, 8.319, 6.13], [1.542, 8.018, 9.249], [8.0, 7.351, 5.524], [5.682, 1.26, 9.846], [5.835, 0.018, 8.772], [8.306, 9.424, 11.051], [1.862, 1.843, 9.03], [3.276, 1.653, 5.884], [4.417, 7.747, 9.343], [8.608, 2.328, 9.92], [3.324, 4.938, 9.23], [0.013, 4.861, 11.218], [1.248, 5.903, 11.174], [9.575, 2.273, 12.304], [1.268, 6.468, 9.638], [7.012, 6.582, 7.801], [8.93, 5.372, 11.235], [3.934, 6.487, 6.423], [3.02, 8.401, 9.816], [9.583, 1.3, 7.75], [5.411, 6.386, 5.729], [4.66, 1.943, 6.703], [0.157, 7.94, 5.481], [6.974, 6.236, 6.2], [1.19, 9.721, 12.711], [3.162, 1.864, 9.994], [9.759, 1.65, 10.822], [1.915, 0.639, 7.939], [9.534, 1.0, 6.146], [1.792, 3.168, 8.068], [2.84, 7.321, 5.564], [8.152, 7.243, 8.762], [7.395, 0.229, 8.365], [2.162, 9.77, 5.678], [4.149, 7.168, 7.865], [7.429, 4.682, 5.882], [3.195, 5.057, 6.648], [1.643, 8.293, 6.061], [4.737, 1.233, 12.108], [4.85, 6.537, 10.399], [9.048, 9.944, 5.879], [7.467, 2.858, 7.795], [8.767, 6.245, 12.572], [4.79, 3.703, 10.981], [6.145, 0.631, 12.641], [4.41, 3.12, 7.792], [1.981, 0.748, 6.293], [4.576, 2.08, 10.717], [0.693, 1.801, 10.134], [5.428, 9.028, 9.216], [-0.368, 0.21, 14.866], [7.337, 3.072, 6.187], [9.196, 7.953, 7.733], [1.437, 8.235, 7.658], [0.408, 8.664, 11.834], [8.694, 5.705, 16.02], [3.255, 8.664, 14.694], [1.466, 0.113, 21.623], [-0.287, 6.512, 22.047], [4.982, 2.985, 16.451], [1.469, 9.36, 20.039], [5.012, 0.485, 16.403], [4.967, 9.367, 20.036], [8.465, 0.114, 21.621], [4.966, 6.84, 20.236], [8.354, 9.627, 17.952], [4.966, 0.117, 21.62], [6.869, 5.479, 17.949], [8.448, 2.768, 16.476], [4.966, 1.59, 20.23], [6.646, 1.737, 16.867], [6.717, 7.954, 20.519], [6.717, 4.072, 21.992], [4.966, 5.366, 21.624], [-0.282, 2.699, 20.521], [3.217, 4.071, 21.996], [-0.434, 0.232, 17.97], [6.699, 6.984, 16.519], [-0.284, 1.605, 16.499], [-0.227, 8.206, 18.423], [5.064, 5.844, 16.255], [1.12, 8.464, 16.209], [1.419, 2.915, 16.34], [-0.284, 4.069, 21.992], [8.467, 6.835, 20.226], [3.255, 0.276, 18.17], [6.719, 6.514, 22.046], [6.724, 8.206, 18.326], [6.717, 2.704, 20.518], [1.466, 6.832, 20.233], [8.632, 8.299, 16.402], [3.215, 7.952, 20.523], [8.528, 4.266, 17.885], [6.716, 9.322, 21.994], [-0.285, 9.319, 21.99], [6.736, 3.015, 18.414], [1.466, 1.582, 20.232], [6.665, 0.322, 18.359], [3.185, 8.265, 18.228], [3.214, 6.512, 22.051], [4.964, 4.468, 17.85], [8.467, 1.586, 20.232], [3.235, 0.698, 14.717], [3.174, 2.968, 18.346], [1.478, 4.334, 17.846], [3.216, 2.703, 20.521], [1.649, 9.948, 14.659], [5.278, 8.543, 16.235], [1.452, 9.579, 17.97], [1.466, 5.363, 21.625], [4.966, 4.118, 20.038], [3.215, 1.262, 22.047], [3.217, 9.321, 21.996], [3.223, 1.713, 16.687], [6.715, 1.264, 22.045], [8.464, 9.363, 20.036], [1.32, 5.793, 16.293], [4.971, 9.613, 17.992], [8.467, 4.112, 20.035], [-0.284, 1.261, 22.05], [1.526, 0.484, 16.505], [-0.261, 6.909, 16.816], [-0.261, 2.937, 18.328], [8.466, 5.365, 21.619], [-0.331, 5.482, 18.22], [-0.283, 7.949, 20.518], [1.468, 4.111, 20.04], [5.986, 10.249, 13.99], [6.969, 10.035, 11.726], [8.252, 9.419, 14.54], [3.191, 7.026, 16.323], [3.209, 5.444, 18.008], [7.22, 7.194, 14.547], [8.198, 5.763, 14.168], [8.162, 4.011, 14.005], [7.105, 1.899, 12.9], [4.558, 9.859, 15.001]]}, "notes_on_the_results": {"known_limit": "Where our DFT code holds a lanthanide's 4f shell in the core, it uses pslibrary's PAW files with an added f projector. That projector was set by agreement with VASP, so a repeat in VASP isn't wholly independent. "}, "run_times": ["melt and quench of 2 cells with the learned potential PET-MAD, 64 runs (154 atoms): 1,965 to 4,939 s each on 4 vCPUs (AMD EPYC, Intel Xeon).", "r²SCAN relaxation in our DFT code, 126 runs (154 atoms): 100 to 594 s each on 16 vCPUs (AMD EPYC, Intel Xeon).", "HSE06 single point in our DFT code, 4 runs (154 atoms): 413 to 609 s each on 16 vCPUs (AMD EPYC)."]}